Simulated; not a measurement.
{"formula": "NbPd5As", "space_group": "P4/mmm", "property": "Bader charges", "method": {"name": "r²SCAN, with Bader's analysis of the density", "program": "our DFT code", "known_error": "In our tests on over 100 crystals, our DFT code's and VASP's mean charges of an element differed by 0.01 e in the median, and by about 0.3 e at most, in perchlorates, where our DFT code's match a calculation with all the electrons."}, "notes": ["Sites are numbered by element in the order of the structure's list, and are given only where an element's atoms differ by 0.05 e or more.", "A Bader charge is not an oxidation state: in a salt it's usually smaller, and in an alloy it also counts how the atoms share the space.", "Our own script averages the atoms' charges, and gives any maximum of the density on a bond between two like atoms of a non-metal or metalloid to those atoms.", "Electrons between the atoms, as in an electride, count as an atom's unless the density has a maximum there."], "caution": "The crystal's structure or ground state is in some doubt; see the notes after the results.", "structure": {"cell": {"a": 3.973, "c": 7.091}, "sites": [["Nb", "1a", 0, 0, 0], ["Pd", "1c", 0.5, 0.5, 0], ["Pd", "4i", 0, 0.5, 0.2761], ["As", "1d", 0.5, 0.5, 0.5]], "relaxed_in": "r²SCAN", "starting_structure": "a calculated one from the Alexandria database"}, "values": {"mean_charges_e": {"Nb": 1.5, "Pd": -0.31, "As": 0.04}, "charges_of_unlike_sites_e": {"Pd1": -0.46, "Pd2": -0.27}, "mean_basin_volumes_Å3": {"Nb": 13.1, "Pd": 16.7, "As": 15.6}}, "ground_state": {"method": "r²SCAN", "program": "our DFT code", "energy_above_hull_meV_per_atom": 55, "magnetic_order": "ferromagnetic", "kind_of_order_is_decided_in_this_method": false}, "notes_on_the_results": {"notes": ["The remaining notes are on the crystal's structure and ground state.", "The magnetic order is undecided, since the lowest states are too close to rank with confidence. DFT often gives a metal weak moments that the real one lacks, so this one's may not be real."]}, "run_times": {"this_property": ["Our DFT code, r²SCAN single point with Bader charges (7 atoms, 784 k-points, spin-polarised): 59 s on 4 vCPUs (AMD EPYC)."]}}